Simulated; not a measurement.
{"formula": "C4H16Cl2N2O10", "space_group": "P2_1/c", "property": "band gap", "method": {"name": "HSE06, without phonons or spin–orbit coupling, but for the values that name the coupling", "program": "dft", "known_error": "In our tests on crystals of molecules or rare-gas atoms, HSE06's gap was 2 to 4.6 eV narrower than our G₀W₀'s and 3.8 narrower than one measured band gap, though 0.3 above one edge of absorption."}, "structure": {"cell": {"a": 6.994, "b": 6.368, "c": 14.493, "beta": 114.81}, "sites": [["C", "4e", 0.1509, 0.05, 0.4594], ["C", "4e", 0.2024, 0.602, 0.0464], ["H", "4e", 0.0635, 0.2094, 0.0301], ["H", "4e", 0.0423, 0.6844, 0.5956], ["H", "4e", 0.0803, 0.5279, 0.8858], ["H", "4e", 0.1488, 0.1123, 0.1993], ["H", "4e", 0.27, 0.5222, 0.1197], ["H", "4e", 0.2911, 0.1338, 0.4656], ["H", "4e", 0.311, 0.7221, 0.0443], ["H", "4e", 0.3471, 0.0556, 0.18], ["O", "4e", 0.0806, 0.6809, 0.261], ["O", "4e", 0.1945, 0.069, 0.1476], ["O", "4e", 0.2527, 0.5133, 0.4206], ["O", "4e", 0.3779, 0.0364, 0.7935], ["O", "4e", 0.4201, 0.7069, 0.8753], ["N", "4e", 0.0047, 0.7068, 0.0378], ["Cl", "4e", 0.2837, 0.6131, 0.3384]], "relaxed_in": "r²SCAN+rVV10", "starting_structure": "a measured one from the Crystallography Open Database"}, "values": {"band_gap_eV": 7.86, "gap_type": "direct", "valence_top_at": "Γ", "conduction_bottom_at": "Γ", "least_direct_gap_eV": 7.86, "band_gap_with_spin_orbit_eV": 7.86}, "ground_state": {"method": "r²SCAN+rVV10", "program": "dft", "energy_above_hull_meV_per_atom": 584, "band_gap_eV": 6.51, "magnetic_order": "none"}, "notes_on_the_results": {"notes": ["Spin–orbit coupling doesn't change the gap in r²SCAN on this structure, and so is taken not to change HSE06's.", "The remaining notes are on the crystal's structure and ground state.", "Its volume ends 7% smaller than in the measured structure from which it began. The calculation leaves out thermal and zero-point expansion."]}, "run_times": {"this_property": ["HSE06 single point with band energies (68 atoms, 8 k-points, bands at 4 k-points): 51 s on 16 vCPUs (Intel Xeon).", "r²SCAN single point, 2 runs (68 atoms): 8 s (18 k-points) and 33 s (64 k-points) on 16 vCPUs (Intel Xeon).", "r²SCAN single point with band energies, 2 runs (68 atoms, 18 k-points): 13 s (bands at 5 k-points) and 44 s (bands at 57 k-points) on 16 vCPUs (Intel Xeon).", "r²SCAN+SOC single point with band energies (68 atoms, 18 k-points, with a search for the band edges over many further k-points): 49 s on 16 vCPUs (Intel Xeon).", "Together these used 53 vCPU-minutes.", "Of these, the runs added for a study of the band edges with spin–orbit coupling (methods run: r²SCAN, r²SCAN+SOC) used 39 vCPU-minutes.", "A calculation may also rest on runs that weren't added for it."]}}